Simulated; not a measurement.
{"material": "Pnma GeSe(100) on I-42d AgAlSe₂(103)", "family": "junctions of semiconductors and insulators", "design": {"substrate": "AgAlSe2", "film": "GeSe", "fit": 1}, "method": "One abrupt interface between two stoichiometric slabs in vacuum, at 0 K, with the film strained to the substrate. Indices are on the axes of each space group's standard setting. Each crystal was relaxed beforehand in r²SCAN+rVV10 in VASP. The learned potential PET-MAD ranked its faces and endings, and with D3 chose the arrangement, and but for magnetic metals and some other magnets set the film's thinning and inner displacements and each slab's far face, which DFT holds as they are. r²SCAN+rVV10 in our DFT code (PAW, 480 eV, dipole correction) relaxed up to 6 Å on each side of the interface, and the same atoms of each slab alone, for up to three pairs of endings. The values are those of the pair with the highest work of separation less the cost of its two cuts, which is the potential's less what the bare slabs gain in DFT. Band edges are those of the unstrained bulk crystals in HSE06, plus any spin–orbit shift from r²SCAN in VASP, lined up by the atoms' potentials in each slab's middle, and followed to the interface along any field there.", "check_against_measurements": {"summary": "The valence offsets were compared with published measurements on 103 pairs, whatever face was measured, and the conduction offsets on 40, many of them derived from measured gaps. They were 0.91 and 0.93 eV off (root mean square). Half of the valence offsets were within 0.38 eV, but 19 missed by over 1 eV, and the worst by 3.9 eV. Sorted afterwards, those with a face that is said to be made neutral by a partly filled plane, or with a warning of a field, did no better than predicting no change, and those with a gap of over 6 eV were about 1.2 eV off. The work and the dipole are unchecked. About a fifth of the library was added after this comparison: most of its magnets, ordered alloys and semimetals, every crystal of over 24 atoms, and those with Pr, Nd or a noble gas.", "properties": {"valence offset": {"bar": "missed, with a mean error in a change of 0.92 eV, against a bar of 0.35 and 1.76 for predicting no change", "least_change_taken_as_resolved": "0.95 eV"}, "conduction offset": {"bar": "missed, with a mean error in a change of 0.70 eV, against a bar of 0.35 and 1.42 for predicting no change", "least_change_taken_as_resolved": "0.95 eV"}}}, "known_limit": "Our DFT code often warns that a k-mesh, which is shifted off Γ, lacks the crystal's symmetry. For 107 bulk crystals with that warning, the HSE06 gaps were within 0.1 eV of VASP's. Its effect on the slabs is untested.", "warnings": ["Nothing tests how far the two crystals would react in time, or whether this interface could be grown. Other faces, endings or oxygen contents can give very different values."], "caution": "Some of these results are doubtful; see the notes after them.", "substrate": {"formula": "AgAlSe2", "space_group": "I-42d", "lattice_lengths_A": [5.976, 5.976, 10.875], "face": "(103)", "cells_in_the_ending": 1, "outer_planes_before_relaxing": "Ag, Se at 0.4 Å, AgSe at 0.9 Å, Al at 1.5 Å", "on_the_relaxed_bare_face": "each element's outermost atom lies at a depth of 0.0 Å for Se, 0.8 Å for Ag and 1.8 Å for Al", "hse06_gap_eV": 2.31, "r2scan_rvv10_gap_without_spin_orbit_coupling_eV": 1.78, "spin_orbit_coupling_included": true, "bare_ionisation_energy_eV": 6.51, "bare_electron_affinity_eV": 4.2}, "film": {"formula": "GeSe", "space_group": "Pnma", "lattice_lengths_A": [10.904, 3.785, 4.571], "face": "(100)", "cells_in_the_ending": 1, "outer_planes_before_relaxing": "GeSe, GeSe at 2.6 Å", "on_the_relaxed_bare_face": "each element's outermost atom lies at a depth of 0.0 Å for Ge and 0.2 Å for Se", "note": "The lattice lengths are the unstrained crystal's, and the bare levels the strained film's.", "hse06_gap_eV": 1.33, "r2scan_rvv10_gap_without_spin_orbit_coupling_eV": 1.04, "spin_orbit_coupling_included": true, "bare_ionisation_energy_eV": 4.98, "bare_electron_affinity_eV": 3.65}, "fit": "7 cells of GeSe(100) on 2 of AgAlSe₂(103), with [011] along [010], in 125.3 Å² and 236 atoms; the film is strained by +4.2% and −0.7% in the plane and −0.6% along its normal", "values": {"valence_offset_eV": 0.95, "conduction_offset_eV": -0.03, "work_of_separation_J_per_m2": 0.32, "shortest_distance_across_A": 2.54, "interface_dipole_eV": -0.58, "alignment": "between types I and II, as the two conduction edges are nearly level"}, "standard_errors": {}, "definitions": {"valence_offset_eV": "The film's valence edge less the substrate's.", "conduction_offset_eV": "The film's conduction edge less the substrate's.", "work_of_separation_J_per_m2": "The energy to part the interface into two relaxed slabs, with the film still strained.", "shortest_distance_across_A": "The shortest distance between an atom of the substrate and one of the film.", "interface_dipole_eV": "How far joining raises the film's levels against the substrate's, from where a common vacuum level puts them."}, "search": ["the learned potential PET-MAD, with D3's dispersion, relaxed 64 placings of 2 pairs of endings, and has a work of separation of 0.33 J/m² for this one", "AgAlSe₂ ends, before relaxing and in one cell of its face, in Ag, Se at 0.4 Å, AgSe at 0.9 Å, Al at 1.5 Å", "GeSe ends, before relaxing and in one cell of its face, in GeSe, GeSe at 2.6 Å"], "other_endings": ["in the same DFT with AgAlSe₂ ending in Se, Al at 0.5 Å, Se at 0.9 Å, Al at 1.3 Å, which ranks 0.13 J/m² behind: valence offset +1.07 eV, conduction offset +0.09 eV, dipole −0.88 eV and work of separation 0.19 J/m², with a bare ionisation energy of 6.94 eV for AgAlSe₂ and Ge–Se nearest across (its joined cell's furthest atom, of Se, moved 1.27 Å; less sure, for next to no gap in the joined cell and a rearranged joined cell)"], "bonding": "shortest distance across 2.54 Å (Ge–Ag, the film's atom first); contacts within 1.17 times their covalent radii and 0.7 Å of both atoms' shortest: Ge–Ag 1.6 per nm² at 2.54–2.56 Å", "structure": {"cell_A": [[5.976, 0.0, 0.0], [0.0, 20.969, 0.0], [0.0, 0.0, 60.48]], "symbols": "Se Al Se Al Se Ag Se Ag Se Al Se Al Se Ag Se Ag Se Al Se Al Se Ag Se Ag Se Al Se Al Se Ag Se Ag Se Al Se Al Se Ag Se Ag Se Al Se Al Se Ag Se Ag Se Al Se Al Se Ag Se Ag Se Al Se Al Se Ag Se Ag Se Al Se Al Se Ag Se Ag Se Al Se Al Se Ag Se Ag Se Al Se Al Se Ag Se Ag Se Al Se Al Se Ag Se Ag Ge Se Se Ge Ge Se Se Ge Ge Se Se Ge Ge Se Se Ge Ge Se Se Ge Ge Se Se Ge Ge Se Se Ge Ge Se Se Ge Ge Se Se Ge Ge Se Se Ge Ge Se Se Ge Ge Se Se Ge Ge Se Se Ge Ge Se Se Ge Ge Se Se Ge Ge Se Se Ge Ge Se Se Ge Ge Se Se Ge Ge Se Se Ge Ge Se Se Ge Ge Se Se Ge Ge Se Se Ge Ge Se Se Ge Ge Se Se Ge Ge Se Se Ge Ge Se Se Ge Ge Se Se Ge Ge Se Se Ge Ge Se Se Ge Ge Se Se Ge Ge Se Se Ge Ge Se Se Ge Ge Se Se Ge Ge Se Se Ge Ge Se Se Ge", "substrate_atoms": 96, "positions_from_the_learned_potential_A": [[4.34, 8.94, 7.41], [5.4, 7.54, 8.78], [4.7, 5.26, 8.53], [5.64, 3.57, 9.85], [4.56, 1.52, 9.67], [3.42, 9.8, 9.62], [1.24, 7.98, 10.25], [3.11, 6.11, 10.48], [1.69, 3.84, 10.97], [3.02, 1.86, 11.44], [4.65, 10.43, 11.86], [0.02, 8.47, 12.22], [4.48, 6.66, 12.71], [0.02, 4.47, 12.93], [4.26, 2.51, 13.4], [0.0, 0.53, 13.78], [1.49, 8.85, 14.06], [2.99, 7.05, 14.56], [1.71, 5.07, 14.95], [2.99, 3.09, 15.33], [1.49, 1.29, 15.83], [5.98, 9.61, 16.11], [4.26, 7.62, 16.5], [0.0, 5.64, 16.88], [4.48, 3.47, 17.16], [0.0, 1.68, 17.66], [1.71, 10.18, 18.05], [2.99, 8.2, 18.43], [1.49, 6.4, 18.93], [2.99, 4.23, 19.21], [1.28, 2.25, 19.6], [2.99, 0.27, 19.98], [4.48, 8.58, 20.26], [0.01, 6.77, 20.75], [4.68, 4.81, 21.16], [0.0, 2.82, 21.55], [4.48, 0.99, 21.99], [3.11, 9.32, 22.43], [1.26, 7.37, 22.71], [3.18, 5.39, 23.3], [1.51, 3.27, 23.35], [3.01, 1.42, 23.84], [4.67, 10.04, 24.43], [5.42, 7.84, 24.15], [4.32, 6.34, 25.45], [5.46, 4.08, 24.92], [4.21, 1.93, 25.75], [5.72, 20.95, 26.53], [1.35, 19.42, 7.41], [2.41, 18.02, 8.78], [1.71, 15.74, 8.53], [2.65, 14.06, 9.85], [1.57, 12.01, 9.67], [0.44, 20.28, 9.62], [4.23, 18.47, 10.25], [0.12, 16.59, 10.48], [4.67, 14.33, 10.97], [0.04, 12.34, 11.44], [1.66, 20.92, 11.86], [3.01, 18.95, 12.22], [1.49, 17.15, 12.71], [3.0, 14.96, 12.93], [1.28, 13.0, 13.4], [2.99, 11.02, 13.78], [4.48, 19.33, 14.06], [0.0, 17.53, 14.56], [4.7, 15.55, 14.95], [0.0, 13.57, 15.33], [4.48, 11.77, 15.83], [2.99, 20.09, 16.11], [1.28, 18.11, 16.5], [2.99, 16.12, 16.88], [1.49, 13.96, 17.16], [2.99, 12.16, 17.66], [4.7, 20.66, 18.05], [0.0, 18.68, 18.43], [4.48, 16.88, 18.93], [5.98, 14.71, 19.21], [4.26, 12.73, 19.6], [0.0, 10.75, 19.98], [1.49, 19.07, 20.26], [3.0, 17.26, 20.74], [1.7, 15.3, 21.16], [3.03, 13.33, 21.55], [1.56, 11.46, 21.96], [0.1, 19.84, 22.4], [4.26, 17.88, 22.7], [0.27, 15.99, 23.32], [4.62, 13.79, 23.27], [0.12, 11.93, 23.81], [1.6, 20.49, 24.47], [2.44, 18.32, 24.14], [1.47, 16.78, 25.5], [2.62, 14.57, 24.79], [1.27, 12.56, 25.72], [3.29, 11.21, 26.53], [2.43, 4.64, 53.07], [2.43, 2.05, 52.87], [2.01, 5.03, 50.61], [5.43, 4.64, 50.41], [3.35, 3.85, 47.59], [0.81, 3.43, 47.32], [0.38, 6.43, 45.11], [0.37, 3.85, 44.84], [2.45, 4.62, 42.17], [2.43, 2.04, 41.9], [2.01, 5.03, 39.69], [5.44, 4.61, 39.42], [3.35, 3.85, 36.75], [0.81, 3.43, 36.48], [0.38, 6.43, 34.27], [0.37, 3.85, 34.0], [2.52, 4.63, 31.18], [2.52, 2.04, 31.07], [2.12, 5.01, 28.69], [5.52, 4.63, 28.5], [4.99, 7.64, 53.07], [4.99, 5.04, 52.87], [4.57, 8.03, 50.61], [2.01, 7.63, 50.41], [5.91, 6.84, 47.59], [3.37, 6.43, 47.32], [2.94, 9.43, 45.11], [2.93, 6.85, 44.84], [5.01, 7.61, 42.17], [4.99, 5.03, 41.9], [4.57, 8.03, 39.69], [2.02, 7.61, 39.42], [5.91, 6.84, 36.75], [3.37, 6.43, 36.48], [2.94, 9.43, 34.27], [2.93, 6.85, 34.0], [5.08, 7.6, 31.24], [5.09, 5.04, 30.98], [4.65, 8.01, 28.75], [2.09, 7.6, 28.47], [4.14, 13.63, 53.07], [4.14, 11.03, 52.87], [3.72, 14.02, 50.61], [1.16, 13.63, 50.41], [5.06, 12.83, 47.59], [2.52, 12.42, 47.32], [2.09, 15.42, 45.11], [2.07, 12.84, 44.84], [4.15, 13.6, 42.17], [4.14, 11.02, 41.9], [3.71, 14.02, 39.69], [1.17, 13.6, 39.42], [5.06, 12.83, 36.75], [2.52, 12.42, 36.48], [2.09, 15.42, 34.27], [2.07, 12.84, 34.0], [4.04, 13.7, 31.09], [4.06, 11.07, 30.94], [3.64, 14.06, 28.61], [1.0, 13.7, 28.53], [1.57, 10.64, 53.07], [1.58, 8.04, 52.87], [1.16, 11.02, 50.61], [4.58, 10.63, 50.41], [2.5, 9.84, 47.59], [5.93, 9.42, 47.32], [5.51, 12.42, 45.11], [5.49, 9.84, 44.84], [1.59, 10.61, 42.17], [1.58, 8.03, 41.9], [1.15, 11.02, 39.69], [4.58, 10.6, 39.42], [2.5, 9.84, 36.75], [5.93, 9.42, 36.48], [5.51, 12.42, 34.27], [5.49, 9.84, 34.0], [1.54, 10.57, 31.26], [1.65, 8.0, 30.94], [1.07, 11.04, 28.81], [4.62, 10.52, 28.58], [3.28, 19.62, 53.07], [3.28, 17.02, 52.87], [2.87, 20.01, 50.61], [0.31, 19.62, 50.41], [4.2, 18.82, 47.59], [1.66, 18.41, 47.32], [1.24, 0.44, 45.11], [1.22, 18.83, 44.84], [3.3, 19.59, 42.17], [3.28, 17.01, 41.9], [2.86, 20.01, 39.69], [0.31, 19.59, 39.42], [4.2, 18.82, 36.75], [1.66, 18.41, 36.48], [1.24, 0.44, 34.27], [1.22, 18.83, 34.0], [3.36, 19.62, 31.12], [3.31, 17.02, 30.97], [2.95, 19.97, 28.63], [0.49, 19.51, 28.51], [0.72, 16.63, 53.07], [0.72, 14.03, 52.87], [0.31, 17.01, 50.61], [3.72, 16.62, 50.41], [1.64, 15.83, 47.59], [5.08, 15.42, 47.32], [4.65, 18.41, 45.11], [4.64, 15.83, 44.84], [0.74, 16.6, 42.17], [0.72, 14.02, 41.9], [0.3, 17.01, 39.69], [3.73, 16.59, 39.42], [1.64, 15.83, 36.75], [5.08, 15.42, 36.48], [4.65, 18.41, 34.27], [4.64, 15.83, 34.0], [0.73, 16.65, 31.26], [0.64, 14.07, 31.06], [0.33, 17.01, 28.76], [3.67, 16.66, 28.49], [5.84, 1.65, 53.07], [5.84, 20.02, 52.87], [5.43, 2.04, 50.61], [2.87, 1.64, 50.41], [0.79, 0.85, 47.59], [4.22, 0.44, 47.32], [3.8, 3.43, 45.11], [3.78, 0.85, 44.84], [5.86, 1.62, 42.17], [5.84, 20.01, 41.9], [5.42, 2.03, 39.69], [2.87, 1.62, 39.42], [0.79, 0.85, 36.75], [4.22, 0.44, 36.48], [3.8, 3.43, 34.27], [3.78, 0.85, 34.0], [5.97, 1.66, 31.28], [5.93, 20.02, 30.89], [5.51, 2.07, 28.83], [2.92, 1.71, 28.5]], "relaxed_positions_A": [[4.34, 8.94, 7.41], [5.4, 7.54, 8.78], [4.7, 5.26, 8.53], [5.64, 3.57, 9.85], [4.56, 1.52, 9.67], [3.42, 9.8, 9.62], [1.24, 7.98, 10.25], [3.11, 6.11, 10.48], [1.69, 3.84, 10.97], [3.02, 1.86, 11.44], [4.65, 10.43, 11.86], [0.02, 8.47, 12.22], [4.48, 6.66, 12.71], [0.02, 4.47, 12.93], [4.26, 2.51, 13.4], [0.0, 0.53, 13.78], [1.49, 8.85, 14.06], [2.99, 7.05, 14.56], [1.71, 5.07, 14.95], [2.99, 3.09, 15.33], [1.49, 1.29, 15.83], [5.98, 9.61, 16.11], [4.26, 7.62, 16.5], [0.0, 5.64, 16.88], [4.48, 3.47, 17.16], [0.0, 1.68, 17.66], [1.71, 10.18, 18.05], [2.99, 8.2, 18.43], [1.49, 6.4, 18.93], [2.99, 4.23, 19.21], [1.28, 2.25, 19.6], [2.99, 0.27, 19.98], [4.48, 8.58, 20.26], [0.01, 6.78, 20.75], [4.68, 4.81, 21.16], [0.01, 2.83, 21.55], [4.49, 1.01, 21.99], [3.11, 9.33, 22.42], [1.26, 7.36, 22.72], [3.21, 5.38, 23.32], [1.51, 3.27, 23.37], [3.02, 1.43, 23.85], [4.69, 10.04, 24.4], [5.43, 7.82, 24.15], [4.33, 6.33, 25.48], [5.44, 4.06, 24.91], [4.22, 1.92, 25.78], [5.77, 20.94, 26.48], [1.35, 19.42, 7.41], [2.41, 18.02, 8.78], [1.71, 15.74, 8.53], [2.65, 14.06, 9.85], [1.57, 12.01, 9.67], [0.44, 20.28, 9.62], [4.23, 18.47, 10.25], [0.12, 16.59, 10.48], [4.67, 14.33, 10.97], [0.04, 12.34, 11.44], [1.66, 20.92, 11.86], [3.01, 18.95, 12.22], [1.49, 17.15, 12.71], [3.0, 14.96, 12.93], [1.28, 13.0, 13.4], [2.99, 11.02, 13.78], [4.48, 19.33, 14.06], [0.0, 17.53, 14.56], [4.7, 15.55, 14.95], [0.0, 13.57, 15.33], [4.48, 11.77, 15.83], [2.99, 20.09, 16.11], [1.28, 18.11, 16.5], [2.99, 16.12, 16.88], [1.49, 13.96, 17.16], [2.99, 12.16, 17.66], [4.7, 20.66, 18.05], [0.0, 18.68, 18.43], [4.48, 16.88, 18.93], [5.98, 14.71, 19.21], [4.26, 12.73, 19.6], [0.0, 10.75, 19.98], [1.49, 19.07, 20.26], [3.0, 17.26, 20.75], [1.7, 15.3, 21.15], [3.03, 13.33, 21.55], [1.56, 11.47, 21.97], [0.1, 19.86, 22.39], [4.26, 17.87, 22.7], [0.28, 15.96, 23.32], [4.61, 13.78, 23.3], [0.13, 11.94, 23.82], [1.62, 20.49, 24.44], [2.46, 18.31, 24.15], [1.44, 16.8, 25.5], [2.59, 14.58, 24.81], [1.27, 12.54, 25.75], [3.34, 11.19, 26.47], [2.47, 4.64, 53.0], [2.47, 2.04, 52.81], [2.05, 5.03, 50.55], [5.47, 4.64, 50.35], [3.39, 3.84, 47.53], [0.85, 3.43, 47.26], [0.42, 6.43, 45.05], [0.4, 3.85, 44.78], [2.48, 4.61, 42.11], [2.47, 2.03, 41.84], [2.04, 5.03, 39.63], [5.47, 4.61, 39.36], [3.39, 3.84, 36.69], [0.85, 3.43, 36.42], [0.42, 6.43, 34.21], [0.4, 3.85, 33.94], [2.5, 4.63, 31.19], [2.5, 2.05, 31.07], [2.1, 5.01, 28.68], [5.5, 4.64, 28.52], [5.03, 7.64, 53.0], [5.03, 5.04, 52.81], [4.61, 8.02, 50.55], [2.05, 7.63, 50.35], [5.95, 6.84, 47.53], [3.41, 6.43, 47.26], [2.98, 9.42, 45.05], [2.97, 6.84, 44.78], [5.04, 7.61, 42.11], [5.03, 5.03, 41.84], [4.6, 8.02, 39.63], [2.06, 7.6, 39.36], [5.95, 6.84, 36.69], [3.41, 6.43, 36.42], [2.98, 9.42, 34.21], [2.97, 6.84, 33.94], [5.07, 7.61, 31.25], [5.07, 5.05, 30.99], [4.64, 8.02, 28.76], [2.09, 7.6, 28.46], [4.17, 13.63, 53.0], [4.17, 11.03, 52.81], [3.76, 14.02, 50.55], [1.2, 13.62, 50.35], [5.09, 12.83, 47.53], [2.55, 12.42, 47.26], [2.13, 15.41, 45.05], [2.11, 12.83, 44.78], [4.19, 13.6, 42.11], [4.17, 11.02, 41.84], [3.75, 14.01, 39.63], [1.2, 13.59, 39.36], [5.09, 12.83, 36.69], [2.55, 12.42, 36.42], [2.13, 15.41, 34.21], [2.11, 12.83, 33.94], [4.05, 13.71, 31.09], [4.05, 11.08, 30.94], [3.63, 14.08, 28.6], [1.0, 13.69, 28.53], [1.61, 10.63, 53.0], [1.61, 8.03, 52.81], [1.2, 11.02, 50.55], [4.61, 10.63, 50.35], [2.53, 9.83, 47.53], [5.97, 9.42, 47.26], [5.54, 12.42, 45.05], [5.53, 9.84, 44.78], [1.63, 10.6, 42.11], [1.61, 8.03, 41.84], [1.19, 11.02, 39.63], [4.62, 10.6, 39.36], [2.53, 9.83, 36.69], [5.97, 9.42, 36.42], [5.54, 12.42, 34.21], [5.53, 9.84, 33.94], [1.53, 10.59, 31.28], [1.63, 8.01, 30.94], [1.05, 11.05, 28.83], [4.6, 10.54, 28.58], [3.32, 19.62, 53.0], [3.32, 17.02, 52.81], [2.9, 20.01, 50.55], [0.34, 19.61, 50.35], [4.24, 18.82, 47.53], [1.7, 18.41, 47.26], [1.27, 0.44, 45.05], [1.26, 18.83, 44.78], [3.34, 19.59, 42.11], [3.32, 17.01, 41.84], [2.9, 20.0, 39.63], [0.35, 19.59, 39.36], [4.24, 18.82, 36.69], [1.7, 18.41, 36.42], [1.27, 0.44, 34.21], [1.26, 18.83, 33.94], [3.35, 19.63, 31.12], [3.3, 17.02, 30.98], [2.94, 19.99, 28.64], [0.47, 19.52, 28.5], [0.76, 16.62, 53.0], [0.76, 14.02, 52.81], [0.34, 17.01, 50.55], [3.76, 16.62, 50.35], [1.68, 15.83, 47.53], [5.11, 15.41, 47.26], [4.69, 18.41, 45.05], [4.67, 15.83, 44.78], [0.78, 16.6, 42.11], [0.76, 14.02, 41.84], [0.34, 17.01, 39.63], [3.77, 16.59, 39.36], [1.68, 15.83, 36.69], [5.11, 15.41, 36.42], [4.69, 18.41, 34.21], [4.67, 15.83, 33.94], [0.73, 16.64, 31.29], [0.64, 14.07, 31.07], [0.31, 17.01, 28.78], [3.67, 16.69, 28.5], [5.88, 1.65, 53.0], [5.88, 20.02, 52.81], [5.47, 2.03, 50.55], [2.9, 1.64, 50.35], [0.83, 0.85, 47.53], [4.26, 0.43, 47.26], [3.84, 3.43, 45.05], [3.82, 0.85, 44.78], [5.9, 1.62, 42.11], [5.88, 20.01, 41.84], [5.46, 2.03, 39.63], [2.91, 1.61, 39.36], [0.83, 0.85, 36.69], [4.26, 0.43, 36.42], [3.84, 3.43, 34.21], [3.82, 0.85, 33.94], [5.95, 1.66, 31.3], [5.92, 20.02, 30.89], [5.49, 2.08, 28.85], [2.94, 1.71, 28.49]], "largest_force_eV_per_A": 0.026}, "notes_on_the_results": {"warnings": ["The calculated cell of GeSe differs in shape from its measured one by over 5%, so the fit and the strains may not be the real crystal's."]}, "run_times": ["structure search with the learned potential PET-MAD and D3 (236 atoms): 647 s on 16 vCPUs (AMD EPYC).", "r²SCAN+rVV10 potentials and edges of a bulk crystal in our DFT code, 2 runs (8 atoms): 6 to 7 s each on 16 vCPUs (AMD EPYC).", "HSE06 band edges of a bulk crystal in our DFT code, 2 runs (8 atoms): 9 to 10 s each on 16 vCPUs (AMD EPYC).", "r²SCAN+rVV10 relaxation of a slab in our DFT code, 2 runs (236 atoms): 455 to 1,184 s each on 60 vCPUs (AMD EPYC, Intel Xeon).", "r²SCAN+rVV10 single point of a slab in our DFT code, 2 runs (236 atoms): 389 to 480 s each on 60 vCPUs (Intel Xeon).", "r²SCAN+rVV10 relaxation of a slab in our DFT code, 3 runs (96 to 140 atoms): 239 to 702 s each on 16 vCPUs (AMD EPYC, Intel Xeon).", "r²SCAN+rVV10 single point of a slab in our DFT code, 3 runs (96 to 140 atoms): 210 to 280 s each on 16 vCPUs (Intel Xeon)."]}